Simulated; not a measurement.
{"formula": "CaZrSe3", "space_group": "P6_3/mmc", "property": "electric field gradients and quadrupole couplings", "method": {"name": "r²SCAN+rVV10", "program": "dft", "known_error": "In our tests on 74 crystals, 83 quadrupole couplings of various elements lay typically 10% from the measured ones, and within 25% four times in five, though small ones can be far off."}, "notes": ["The gradients are for atoms at rest. Vzz is the tensor's principal value of largest size. A coupling is the size of eQVzz/h, for the isotope's tabulated quadrupole moment Q (Stone, IAEA, INDC(NDS)-0833, 2021)."], "caution": "Some of these results are doubtful; see the notes after them.", "values": {"sites": {"Ca": {"Vzz_1e21_V_per_m2": 1.37, "asymmetry": 0.0, "Vzz_axis": "along c", "isotope": "43Ca", "quadrupole_coupling_size_MHz": 1.35, "highest_NQR_line_MHz": 0.29}, "Zr": {"Vzz_1e21_V_per_m2": -6.14, "asymmetry": 0.0, "isotope": "91Zr", "quadrupole_coupling_size_MHz": 26.1, "highest_NQR_line_MHz": 7.84}, "Se": {"Vzz_1e21_V_per_m2": -1.59, "asymmetry": 0.25}}}, "structure": {"cell": {"a": 6.955, "c": 6.34}, "sites": [["Ca", "2c", "1/3", "2/3", 0.25], ["Zr", "2a", 0, 0, 0], ["Se", "6h", 0.8226, 0.6452, 0.25]], "relaxed_in": "r²SCAN+rVV10", "starting_structure": "a guess, made by putting other elements into a known structure and scaling its cell"}, "ground_state": {"method": "r²SCAN+rVV10", "program": "dft", "energy_above_hull_meV_per_atom": 367, "magnetic_order": "none"}, "notes_on_the_results": {"notes": ["At Zr and Se, a coarser mesh of k-points may change the gradient by up to a quarter, or by 0.04 × 10²¹ V/m² where it is small.", "The remaining notes are on the crystal's structure and ground state.", "The ground state's bands, in r²SCAN+rVV10, touch or overlap only slightly, and that functional can close a real gap."]}, "run_times": {"this_property": ["r²SCAN+rVV10 single point with electric field gradients, 2 runs (10 atoms): 10 s (810 k-points) and 17 s (1,872 k-points) on 16 vCPUs (AMD EPYC)."]}}